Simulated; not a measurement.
{"series": "Responses to fields and strains: GaN with 4 Lu on cation sites, in a cell of 48 formula units, as a film", "what_changes": "the strain", "about": "These values are gathered from the members' own records, and the series may have further members that aren't given here. A pair of members is compared in the methods that have both. The methods disagree on it if two put it in opposite orders, each by more than any stated margin, and it's otherwise too close to tell if one is within that margin. Signs are counted likewise. A percentage is null where the mean size is within the margin. Agreement between methods doesn't show that they're right.", "quantities": [{"quantity": "the wurtzite phase's static permittivity along c", "methods_and_checks": ["DFT, for one domain at 0 K, from structures that the learned potential PET-MAD proposed. Each functional has its own relaxations. Against measurements, the static permittivity of stress-free cells in r²SCAN+rVV10 had errors of +0 to +1% (2 values) in GaN."], "members": [{"member": "-3%", "r²SCAN+rVV10": 10.56, "r²SCAN": 10.66, "PBEsol": 11.17, "LDA": 10.73}, {"member": "-2%", "r²SCAN+rVV10": 10.7, "r²SCAN": 10.8, "PBEsol": 11.32, "LDA": 10.86}, {"member": "-1%", "r²SCAN+rVV10": 10.89, "r²SCAN": 10.99, "PBEsol": 11.52, "LDA": 11.05}, {"member": "0%", "r²SCAN+rVV10": 11.11, "r²SCAN": 11.2, "PBEsol": 11.76, "LDA": 11.28}, {"member": "1%", "r²SCAN+rVV10": 11.37, "r²SCAN": 11.44, "PBEsol": 12.04, "LDA": 11.56}, {"member": "2%", "r²SCAN+rVV10": 11.64, "r²SCAN": 11.7, "PBEsol": 12.35, "LDA": 11.86}, {"member": "3%", "r²SCAN+rVV10": 11.9, "r²SCAN": 11.95, "PBEsol": 12.68, "LDA": 12.17}], "agreement": {"margin": 0.05, "all methods": {"on_each_member's_sign": {"agree": 7, "disagree": 0}, "on_each_pair's_order": {"agree": 21, "disagree": 0}}, "r²SCAN against r²SCAN+rVV10": {"on_each_member's_sign": {"agree": 7, "disagree": 0}, "on_each_pair's_order": {"agree": 21, "disagree": 0}, "mean_difference": 0.0814, "mean_absolute_difference_as_percent_of_the_mean_size": 0.7, "mean_absolute_difference_in_changes_between_members_as_percent_of_their_mean_size": 4.1}, "PBEsol against r²SCAN+rVV10": {"on_each_member's_sign": {"agree": 7, "disagree": 0}, "on_each_pair's_order": {"agree": 21, "disagree": 0}, "mean_difference": 0.667, "mean_absolute_difference_as_percent_of_the_mean_size": 6.0, "mean_absolute_difference_in_changes_between_members_as_percent_of_their_mean_size": 11.4}, "LDA against r²SCAN+rVV10": {"on_each_member's_sign": {"agree": 7, "disagree": 0}, "on_each_pair's_order": {"agree": 21, "disagree": 0}, "mean_difference": 0.191, "mean_absolute_difference_as_percent_of_the_mean_size": 1.7, "mean_absolute_difference_in_changes_between_members_as_percent_of_their_mean_size": 7.4}}}, {"quantity": "the wurtzite phase's e33, in C/m²", "methods_and_checks": ["DFT, for one domain at 0 K, from structures that the learned potential PET-MAD proposed. Each functional has its own relaxations. This quantity wasn't checked against measurements in GaN."], "members": [{"member": "-3%", "r²SCAN+rVV10": 0.5, "r²SCAN": 0.44, "PBEsol": 0.45, "LDA": 0.51}, {"member": "-2%", "r²SCAN+rVV10": 0.67, "r²SCAN": 0.61, "PBEsol": 0.62, "LDA": 0.68}, {"member": "-1%", "r²SCAN+rVV10": 0.85, "r²SCAN": 0.79, "PBEsol": 0.8, "LDA": 0.86}, {"member": "0%", "r²SCAN+rVV10": 1.03, "r²SCAN": 0.97, "PBEsol": 0.98, "LDA": 1.05}, {"member": "1%", "r²SCAN+rVV10": 1.22, "r²SCAN": 1.14, "PBEsol": 1.17, "LDA": 1.24}, {"member": "2%", "r²SCAN+rVV10": 1.39, "r²SCAN": 1.32, "PBEsol": 1.35, "LDA": 1.42}, {"member": "3%", "r²SCAN+rVV10": 1.55, "r²SCAN": 1.48, "PBEsol": 1.53, "LDA": 1.6}], "agreement": {"margin": 0.015, "all methods": {"on_each_member's_sign": {"agree": 7, "disagree": 0}, "on_each_pair's_order": {"agree": 21, "disagree": 0}}, "r²SCAN against r²SCAN+rVV10": {"on_each_member's_sign": {"agree": 7, "disagree": 0}, "on_each_pair's_order": {"agree": 21, "disagree": 0}, "mean_difference": -0.0657, "mean_absolute_difference_as_percent_of_the_mean_size": 6.4, "mean_absolute_difference_in_changes_between_members_as_percent_of_their_mean_size": 1.8}, "PBEsol against r²SCAN+rVV10": {"on_each_member's_sign": {"agree": 7, "disagree": 0}, "on_each_pair's_order": {"agree": 21, "disagree": 0}, "mean_difference": -0.0443, "mean_absolute_difference_as_percent_of_the_mean_size": 4.3, "mean_absolute_difference_in_changes_between_members_as_percent_of_their_mean_size": 2.2}, "LDA against r²SCAN+rVV10": {"on_each_member's_sign": {"agree": 7, "disagree": 0}, "on_each_pair's_order": {"agree": 21, "disagree": 0}, "mean_difference": 0.0214, "mean_absolute_difference_as_percent_of_the_mean_size": 2.1, "mean_absolute_difference_in_changes_between_members_as_percent_of_their_mean_size": 3.4}}}, {"quantity": "the wurtzite phase's d33 with its plane clamped, in pm/V", "methods_and_checks": ["DFT, for one domain at 0 K, from structures that the learned potential PET-MAD proposed. Each functional has its own relaxations. This quantity wasn't checked against measurements in GaN."], "members": [{"member": "-3%", "r²SCAN+rVV10": 1.22, "r²SCAN": 1.09, "PBEsol": 1.16, "LDA": 1.23}, {"member": "-2%", "r²SCAN+rVV10": 1.75, "r²SCAN": 1.6, "PBEsol": 1.69, "LDA": 1.74}, {"member": "-1%", "r²SCAN+rVV10": 2.35, "r²SCAN": 2.19, "PBEsol": 2.32, "LDA": 2.34}, {"member": "0%", "r²SCAN+rVV10": 3.03, "r²SCAN": 2.85, "PBEsol": 3.04, "LDA": 3.03}, {"member": "1%", "r²SCAN+rVV10": 3.77, "r²SCAN": 3.57, "PBEsol": 3.83, "LDA": 3.8}, {"member": "2%", "r²SCAN+rVV10": 4.55, "r²SCAN": 4.35, "PBEsol": 4.69, "LDA": 4.63}, {"member": "3%", "r²SCAN+rVV10": 5.38, "r²SCAN": 5.16, "PBEsol": 5.62, "LDA": 5.51}], "agreement": {"margin": 0.05, "all methods": {"on_each_member's_sign": {"agree": 7, "disagree": 0}, "on_each_pair's_order": {"agree": 21, "disagree": 0}}, "r²SCAN against r²SCAN+rVV10": {"on_each_member's_sign": {"agree": 7, "disagree": 0}, "on_each_pair's_order": {"agree": 21, "disagree": 0}, "mean_difference": -0.177, "mean_absolute_difference_as_percent_of_the_mean_size": 5.6, "mean_absolute_difference_in_changes_between_members_as_percent_of_their_mean_size": 2.1}, "PBEsol against r²SCAN+rVV10": {"on_each_member's_sign": {"agree": 7, "disagree": 0}, "on_each_pair's_order": {"agree": 21, "disagree": 0}, "mean_difference": 0.0429, "mean_absolute_difference_as_percent_of_the_mean_size": 2.7, "mean_absolute_difference_in_changes_between_members_as_percent_of_their_mean_size": 7.1}, "LDA against r²SCAN+rVV10": {"on_each_member's_sign": {"agree": 7, "disagree": 0}, "on_each_pair's_order": {"agree": 21, "disagree": 0}, "mean_difference": 0.0329, "mean_absolute_difference_as_percent_of_the_mean_size": 1.2, "mean_absolute_difference_in_changes_between_members_as_percent_of_their_mean_size": 3.2}}}, {"quantity": "the wurtzite phase's thickness coupling kt², in %", "methods_and_checks": ["DFT, for one domain at 0 K, from structures that the learned potential PET-MAD proposed. Each functional has its own relaxations. This quantity wasn't checked against measurements in GaN."], "members": [{"member": "-3%", "r²SCAN+rVV10": 0.7, "r²SCAN": 0.5, "PBEsol": 0.5, "LDA": 0.7}, {"member": "-2%", "r²SCAN+rVV10": 1.2, "r²SCAN": 1.0, "PBEsol": 1.0, "LDA": 1.2}, {"member": "-1%", "r²SCAN+rVV10": 2.0, "r²SCAN": 1.7, "PBEsol": 1.8, "LDA": 2.0}, {"member": "0%", "r²SCAN+rVV10": 3.1, "r²SCAN": 2.7, "PBEsol": 2.8, "LDA": 3.1}, {"member": "1%", "r²SCAN+rVV10": 4.4, "r²SCAN": 3.9, "PBEsol": 4.0, "LDA": 4.4}, {"member": "2%", "r²SCAN+rVV10": 5.8, "r²SCAN": 5.2, "PBEsol": 5.5, "LDA": 5.9}, {"member": "3%", "r²SCAN+rVV10": 7.3, "r²SCAN": 6.7, "PBEsol": 7.1, "LDA": 7.6}], "agreement": {"margin": 0.15, "all methods": {"on_each_member's_sign": {"agree": 7, "disagree": 0}, "on_each_pair's_order": {"agree": 21, "disagree": 0}}, "r²SCAN against r²SCAN+rVV10": {"on_each_member's_sign": {"agree": 7, "disagree": 0}, "on_each_pair's_order": {"agree": 21, "disagree": 0}, "mean_difference": -0.4, "mean_absolute_difference_as_percent_of_the_mean_size": 11.4, "mean_absolute_difference_in_changes_between_members_as_percent_of_their_mean_size": 7.0}, "PBEsol against r²SCAN+rVV10": {"on_each_member's_sign": {"agree": 7, "disagree": 0}, "on_each_pair's_order": {"agree": 21, "disagree": 0}, "mean_difference": -0.257, "mean_absolute_difference_as_percent_of_the_mean_size": 7.3, "mean_absolute_difference_in_changes_between_members_as_percent_of_their_mean_size": 2.9}, "LDA against r²SCAN+rVV10": {"on_each_member's_sign": {"agree": 7, "disagree": 0}, "on_each_pair's_order": {"agree": 21, "disagree": 0}, "mean_difference": 0.0571, "mean_absolute_difference_as_percent_of_the_mean_size": 1.6, "mean_absolute_difference_in_changes_between_members_as_percent_of_their_mean_size": 3.5}}}, {"quantity": "the wurtzite phase's C33, in GPa", "methods_and_checks": ["DFT, for one domain at 0 K, from structures that the learned potential PET-MAD proposed. Each functional has its own relaxations. Against measurements, the stiffness of stress-free cells in r²SCAN+rVV10 had errors of −2 to +5% (5 values) in GaN."], "members": [{"member": "-3%", "r²SCAN+rVV10": 409.0, "r²SCAN": 404.0, "PBEsol": 388.0, "LDA": 415.0}, {"member": "-2%", "r²SCAN+rVV10": 385.0, "r²SCAN": 381.0, "PBEsol": 365.0, "LDA": 390.0}, {"member": "-1%", "r²SCAN+rVV10": 363.0, "r²SCAN": 359.0, "PBEsol": 344.0, "LDA": 367.0}, {"member": "0%", "r²SCAN+rVV10": 342.0, "r²SCAN": 339.0, "PBEsol": 324.0, "LDA": 346.0}, {"member": "1%", "r²SCAN+rVV10": 323.0, "r²SCAN": 320.0, "PBEsol": 305.0, "LDA": 326.0}, {"member": "2%", "r²SCAN+rVV10": 305.0, "r²SCAN": 303.0, "PBEsol": 288.0, "LDA": 307.0}, {"member": "3%", "r²SCAN+rVV10": 289.0, "r²SCAN": 287.0, "PBEsol": 272.0, "LDA": 290.0}], "agreement": {"margin": 1.5, "all methods": {"on_each_member's_sign": {"agree": 7, "disagree": 0}, "on_each_pair's_order": {"agree": 21, "disagree": 0}}, "r²SCAN against r²SCAN+rVV10": {"on_each_member's_sign": {"agree": 7, "disagree": 0}, "on_each_pair's_order": {"agree": 21, "disagree": 0}, "mean_difference": -3.29, "mean_absolute_difference_as_percent_of_the_mean_size": 1.0, "mean_absolute_difference_in_changes_between_members_as_percent_of_their_mean_size": 2.5}, "PBEsol against r²SCAN+rVV10": {"on_each_member's_sign": {"agree": 7, "disagree": 0}, "on_each_pair's_order": {"agree": 21, "disagree": 0}, "mean_difference": -18.6, "mean_absolute_difference_as_percent_of_the_mean_size": 5.4, "mean_absolute_difference_in_changes_between_members_as_percent_of_their_mean_size": 3.4}, "LDA against r²SCAN+rVV10": {"on_each_member's_sign": {"agree": 7, "disagree": 0}, "on_each_pair's_order": {"agree": 21, "disagree": 0}, "mean_difference": 3.57, "mean_absolute_difference_as_percent_of_the_mean_size": 1.0, "mean_absolute_difference_in_changes_between_members_as_percent_of_their_mean_size": 3.9}}}]}